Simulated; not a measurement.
{"formula": "CmSeBr", "space_group": "P2_1/c", "property": "refractive index and optical absorption", "method": {"name": "r²SCAN+rVV10 by independent particles, moved to HSE06's gap, without excitons, local fields, phonons or spin–orbit coupling", "program": "dft", "known_error": "We have no test on magnets, and in our tests on 54 other crystals with direct gaps over 1.2 eV, it missed the refractive index measured below the gap by 3% on average."}, "notes": ["In a magnet one shift for all transitions is crude, and those within an ion's own shell, which colour many such crystals, are missing. If p, d or f levels of Cm form a band edge, spin–orbit coupling mixes them, which can brighten a weak or forbidden transition, though not one that parity forbids, and can shrink the spread between polarisations. r²SCAN+rVV10 misplaces the f levels of Cm, so the transitions from or to them are unreliable.", "Spin–orbit coupling, which is left out, narrows the band gap by an estimated 0.21 eV, and may move the onsets by as much.", "The onsets share the error of HSE06's gap. We have no test on such magnets, and in our tests on four magnetic dioxides of actinides HSE06 missed the measured gap by 0.3 eV on average.", "Coordinates of k are in the reciprocal axes of the conventional cell.", "The remaining notes are on the crystal's structure and ground state.", "Nearly all the compounds of Cm from which the hull is built are copies of like elements' compounds, so a missing competing phase is likelier than usual.", "The gap in r²SCAN+rVV10 is typically 20 to 30% too narrow, by our tests.", "With spin–orbit coupling a gap in r²SCAN+rVV10 is usually too narrow, so it needn't be nearer the real one than the gap without.", "r²SCAN+rVV10 can choose the wrong magnetic order, or give one to a crystal that really has none."], "structure": {"cell": {"a": 6.983, "b": 7.169, "c": 7.144, "beta": 99.73}, "sites": [["Cm", "4e", 0.187, 0.0455, 0.2937], ["Se", "4e", 0.0686, 0.7383, 0.5093], ["Br", "4e", 0.4237, 0.1352, 0.6903]], "relaxed_in": "r²SCAN+rVV10", "starting_structure": "a guess, made by putting other elements into another crystal's structure, with its cell estimated from like compounds, by learned potentials and a fit to DFT's volumes"}, "values": {"refractive_index_at_long_wavelengths": 2.36, "electronic_permittivity": 5.58, "refractive_index_at_589_nm": 2.5, "refractive_index_at_589_nm_by_polarisation": {"nearly perpendicular to the bc plane": 2.36, "at 4° from c": 2.56, "along b": 2.57}, "birefringence_at_long_wavelengths": 0.157, "birefringence_at_589_nm": 0.205, "abbe_number": 12, "onset_of_direct_absorption_at_1_per_μm_eV": 3.18, "onset_above_band_gap_eV": 0.11, "onset_of_direct_absorption_at_10_per_μm_eV": 3.28, "direct_absorption_at_589_nm_per_μm": 0, "efficiency_of_an_ideal_solar_cell_0.5_μm_thick_by_direct_absorption_percent": 2.9}, "ground_state": {"method": "r²SCAN+rVV10", "program": "dft", "energy_above_hull_meV_per_atom": 16, "magnetic_order": "antiferromagnetic"}, "notes_on_the_results": {"notes": ["Every transition is moved up by 0.78 eV, which makes the least direct gap 3.14 eV, as in HSE06. The band gap in HSE06 is 3.07 eV, and without phonons nothing is absorbed between the two.", "The transition across r²SCAN+rVV10's least direct gap, at the zone-boundary point k = (0, 0.5, 0), is forbidden or nearly so: its Kane energy 2|p|²/m is under 0.01 eV. The first transition at that point whose mean Kane energy is 1 eV or more lies 1.70 eV higher.", "Some polarisation reaches 1 per μm at 3.16 eV, and at 3.42 eV all of them do, a spread of 0.26 eV. The first polarisation lies along c and the last perpendicular to the bc plane, 88° apart.", "Up to 10 eV, the mean ε₂, smoothed by 0.1 eV, has peaks of 4.7 at 4.7 eV and 7.7 at 7.5 eV.", "Sunlight (AM1.5G) offers 1.5 mA/cm² above the band gap of 3.07 eV, of which a film 500 nm thick on a mirror, with no reflection at its front, absorbs 1.1 by direct transitions. With only the radiative loss of a perfect absorber with that gap, a film's efficiency would be 2.9%."]}, "run_times": {"this_property": ["HSE06 single point with band energies (12 atoms, 3×3×3 k-mesh, bands at 10 k-points, spin-polarised): 9.9 min on 16 vCPUs (Intel Xeon).", "r²SCAN+rVV10 single point with independent-particle optics, 2 runs (12 atoms, 120 k-points, spin-polarised): 3.7 min (1 k-point for the optics, 71 empty bands) and 20 min (111 empty bands, k·p interpolation between the k-points) on 16 vCPUs (Intel Xeon).", "Together these used 9.0 vCPU-hours."]}}